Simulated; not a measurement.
{"formula": "Ag2ScAsSe4", "space_group": "Imma", "property": "relaxed structure and formation energy", "method": {"name": "r²SCAN", "program": "dft", "known_error": "On compounds other than oxides and halides in our tests, it missed measured formation enthalpies by 0.06 eV per atom and volumes by 1.6% on average. Its competing phases and elements may have used any of our builds. Put on one zero, their energies agreed within 0.13 meV per atom in nine of ten, but about one magnetic run in fifty ended in another state."}, "notes": ["A learned potential took the relaxation's first steps, and DFT finished it. No distortion of lower symmetry was looked for, except any that an order of spins or orbitals brings, so the crystal may be unstable against one.", "The hull is built from a list of measured and predicted phases of these elements, in the same method. Most of those were relaxed by a learned potential and then loosely by DFT, which in a few left the potential's cell as it was.", "In our tests the cohesive energies of 22 transition metals missed by 0.4 eV per atom on average, and a compound carries its elements' errors in proportion.", "A label such as Ag1 counts that element's sites, in the structure's order.", "Our list of phases has no other structure of this formula, so none was compared.", "r²SCAN puts Cu's and Ag's filled d levels too high, so such a compound's gap is typically 0.6 to 1.1 eV too narrow, and can close."], "caution": "Some of these results are doubtful; see the notes after them.", "values": {"formation_energy_eV_per_atom": -0.659, "energy_above_hull_meV_per_atom": 62, "cohesive_energy_eV_per_atom": 3.5, "band_gap_eV": 0.09, "gap_is_direct": false, "least_direct_gap_eV": 0.74, "density_g_per_cm3": 6.23, "volume_Å3_per_atom": 21.69, "magnetic_order": "none", "dimensions_of_bonding": 3, "is_polar": false, "nearest_neighbours_Å": {"As–Se": 2.72, "Sc–Se": 2.72, "Ag–Se": 2.84}, "neighbours": {"Ag1": "6 Se (4 at 2.85 and 2 at 2.86 Å) [AgSe₆ octahedron]", "Ag2": "6 Se (4 at 2.84 and 2 at 2.88 Å) [AgSe₆ octahedron]", "Sc": "6 Se (4 at 2.72 and 2 at 2.74 Å) [ScSe₆ octahedron]", "As": "6 Se (2 at 2.72 and 4 at 2.73 Å) [AsSe₆ octahedron]", "Se1": "2 As at 2.73 Å, 1 Sc at 2.74 Å and 3 Ag (2 at 2.84 and 1 at 2.86 Å)", "Se2": "1 As at 2.72 Å, 2 Sc at 2.72 Å and 3 Ag (2 at 2.85 and 1 at 2.88 Å)"}, "shortest_distances_of_other_pairs_Å": {"Ag–Ag": 3.93, "Ag–Sc": 3.93, "Sc–Sc": 3.94}, "lowest_mixture_of_other_formulas": [{"formula": "Ag3AsSe3", "space_group": "Pnma", "share_of_atoms": 0.438, "formation_energy_eV_per_atom": -0.153}, {"formula": "Sc2Se3", "space_group": "Fddd", "share_of_atoms": 0.312, "formation_energy_eV_per_atom": -1.97, "structure_is_from": "the Materials Project"}, {"formula": "AgAsSe2", "space_group": "R-3", "share_of_atoms": 0.25, "formation_energy_eV_per_atom": -0.152, "structure_is_by_analogy": true}], "energy_above_that_mixture_meV_per_atom": 62}, "structure": {"cell": {"a": 7.867, "b": 7.882, "c": 11.195}, "sites": [["Ag", "4a", 0, 0, 0], ["Ag", "4c", 0.25, 0.25, 0.25], ["Sc", "4b", 0, 0, 0.5], ["As", "4d", 0.25, 0.25, 0.75], ["Se", "8h", 0, 0.0091, 0.7443], ["Se", "8i", 0.2388, 0.25, 0.5076]], "relaxed_in": "r²SCAN", "before_relaxation": {"source": "a calculated one from the Alexandria database", "space_group": "Imma", "cell": {"a": 7.919, "b": 7.924, "c": 11.252}, "sites": [["Ag", "4a", 0, 0, 0], ["Ag", "4c", 0.25, 0.25, 0.25], ["Sc", "4b", 0, 0, 0.5], ["As", "4d", 0.25, 0.25, 0.75], ["Se", "8h", 0, 0.0094, 0.7446], ["Se", "8i", 0.2385, 0.25, 0.5077]]}}, "notes_on_the_results": {"notes": ["With a gap as narrow as this crystal's, r²SCAN can put the wrong valley lowest, as it does in Ge.", "Through its 6 Se, Ag1 shares edges with 6 Ag, 2 Sc and 4 As, and corners with 6 Sc. Through its 6 Se, Ag2 shares edges with 6 Ag, 4 Sc and 2 As, and corners with 6 As. Through its 6 Se, Sc shares edges with 6 Ag, 2 Sc and 4 As, and corners with 6 Ag. Through its 6 Se, As shares edges with 6 Ag, 4 Sc and 2 As, and corners with 6 Ag.", "The formation energy is relative to fcc Ag, hcp Sc (ferromagnetic in r²SCAN, unlike the real metal; the moments lower that metal by about 40 meV per Sc atom), black As (not its usual form) and trigonal Se.", "No lower state came from starting with parallel spins.", "The band gap is indirect, from the zone-boundary point k = (0, 0, 1) to the zone-boundary point k = (0, 0.5, 0.5). The least direct gap lies at a point near k = (0.45, 0, 0.47). Here k is in the reciprocal axes of the conventional cell."]}, "run_times": {"relaxation_and_ground_state": ["The learned potential PET-MAD, first guess at the structure, which DFT may not use (16 atoms): 11 s on 4 vCPUs (AMD EPYC).", "r²SCAN single point, 3 runs (16 atoms): from 15 s (5×5×5 k-mesh, light settings) to 21 s (128 k-points) on 4 vCPUs (AMD EPYC), summing to 53 s.", "r²SCAN single point, 3 runs (16 atoms): from 8 s (5×5×5 k-mesh, spin-polarised, light settings) to 16 s (300 k-points) on 16 vCPUs (AMD EPYC), summing to 36 s.", "r²SCAN relaxation (16 atoms, 72 k-points, 4 steps): 10 s on 16 vCPUs (AMD EPYC).", "r²SCAN single point with band energies, 3 runs (16 atoms, 72 k-points): from 8 s (bands at 37 k-points) to 17 s (bands at 93 k-points) on 16 vCPUs (AMD EPYC), summing to 36 s.", "r²SCAN single point with band energies (16 atoms, 72 k-points, bands at 11 k-points): 17 s on 4 vCPUs (AMD EPYC).", "Together these used 27 vCPU-minutes."]}}